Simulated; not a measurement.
{"formula": "Mg2FePt9", "space_group": "P4/mmm", "property": "orbital make-up of the electronic states", "method": {"name": "r²SCAN, with Löwdin's projections of the states", "program": "our DFT code", "known_error": "In our tests on 61 crystals, our DFT code and VASP agreed within 0.05 eV on a centre and 1 point on a share nine times in ten, but another choice of orbitals often changes a share by 10 to 60% of itself, and typically moves a centre by 0.1 eV, or by 0.3 for an early metal's d and 0.7 for a metal's p."}, "notes": ["Our DFT code projects the states on free atoms' orbitals, made orthogonal by Löwdin's method, and our own script averages over energy, so counts and shares are approximate.", "A shell's centre is the mean energy of the middle 80% of its filled states, over all its element's atoms, and its marks are the means around their 10% and 90% points. Its count includes its share of the bonds, so a formally empty shell has one too.", "Energies are from the Fermi level, and states are counted down to −12 eV. A shell may have gaps between its marks, so its centre is a mean and needn't be a level. Weight in a distant band can pull a mark far out, and the centre too.", "Densities of states are of both spins, and are converged to about 5%, except beside narrow peaks and in dips. Those at the Fermi level are averaged over about 0.1 eV, so beside a steep edge they take in its tail.", "The rest of the states lies in shells that aren't named, such as most elements' outer s, or in no orbital, as between the atoms. Most metals' empty p shells aren't projected on, so their neighbours' counts and shares take in part of that weight.", "These states are calculated without spin–orbit coupling, which would split Pt 5d.", "The remaining notes are on the crystal's structure and ground state.", "r²SCAN puts the magnetic metals Cr, Fe and Co too low in energy beside many of their compounds, so one that has been made can seem unstable, most of all where that element is among its competing phases.", "r²SCAN can give a metal moments that are too large, or that the real one lacks, and can choose the wrong order."], "structure": {"cell": {"a": 3.916, "c": 11.725}, "sites": [["Mg", "2g", 0, 0, 0.3327], ["Fe", "1a", 0, 0, 0], ["Pt", "1c", 0.5, 0.5, 0], ["Pt", "2e", 0, 0.5, 0.5], ["Pt", "2h", 0.5, 0.5, 0.3318], ["Pt", "4i", 0, 0.5, 0.162]], "relaxed_in": "r²SCAN", "starting_structure": "a calculated one from the Alexandria database"}, "values": {"filled_shells": {"Fe 3d": {"electrons_per_atom": 6.4, "centre_eV": -4.1, "lower_mark_eV": -6.1, "upper_mark_eV": -1.3}, "Pt 5d": {"electrons_per_atom": 9.0, "centre_eV": -3.45, "lower_mark_eV": -5.9, "upper_mark_eV": -1.1}}, "states_at_the_fermi_level_per_eV_per_atom": 0.81, "mean_states_per_eV_per_atom_in_ranges_from_the_fermi_level": {"−1.5 to 0 eV": 0.83, "−0.3 to 0 eV": 0.72, "0 to 0.3 eV": 0.77, "0 to 1.5 eV": 0.54}, "shares_at_the_fermi_level_percent": {"Pt 5d": 77, "Fe 3d": 4, "the rest": 19}, "states_at_the_fermi_level_per_eV_per_atom_of_its_element": {"Fe 3d": 0.38, "Pt 5d": 0.83}}, "ground_state": {"method": "r²SCAN", "program": "our DFT code", "energy_above_hull_meV_per_atom": 1, "magnetic_order": "antiferromagnetic"}, "notes_on_the_results": {"notes": ["Within 1.5 eV of the Fermi level the density of states, per eV and atom and averaged over about 0.1 eV, is highest (1.48) at the lower end of that range. Within 1.5 eV of the Fermi level it is lowest (0.21) at the upper end of that range."]}, "run_times": {"this_property": ["Our DFT code, r²SCAN single point with density of states (24 atoms, 243 k-points, 867-point k-mesh for the density of states, spin-polarised): 2.7 min on 16 vCPUs (AMD EPYC)."]}}